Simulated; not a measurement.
{"property": "core-level binding energies and their shifts (XPS)", "surface": "α-cristobalite SiO₂(101) with 4.9 single silanols per nm²", "species": "AlCl (aluminium monochloride), after a reaction on the surface. It has become AlClHO (with OH from the slab, bonded to the surface's O and Si). Within the slab 1 Si–O bond opened.", "structure_from": "r²SCAN+rVV10 in our DFT code relaxed it, after a search with a learned potential. That search was for the whole adsorbate and met this product on the way, so other products may lie lower, and the barrier to it wasn't calculated. In that functional it lies at -1.85 eV from the clean slab and the free adsorbate.", "series": ["Core levels of the products of the adsorption of AlCl on the metals, nitrides and oxides that meet in selective deposition, changing the surface"], "slab": "The slab was cut from the bulk crystal, with two sheets of tetrahedra. Its lowest layers are held at the bulk's places, and their cut bonds are capped with H. Its top was annealed with the learned potential PET-MAD-S 1.6, and r²SCAN+rVV10 then chose among several forms. Here its cell has 64 O, 32 Si, 16 H, Al and Cl in all, on 1.63 nm², which makes 0.61 of the added species per nm².", "definition": "A binding energy is the energy that takes one electron out of that atom's core shell, with the other electrons relaxed and the nuclei held, as in the main line of an X-ray photoelectron spectrum (XPS). It counts from the clean face's vacuum level, with the substrate's own lines held where they are on the clean face, as spectra are aligned in practice. A measured spectrum counts from the sample's Fermi level, and so lies several eV lower, so it's the distances between the lines here, the substrate's included, that compare with one. A shift is this line less the other, so that a positive one is a higher binding energy. Its initial-state part is the change in the depth of the shell's Kohn–Sham level without a hole, and its final-state part is the rest, which is negative where the hole is better screened. Satellites, multiplets and vibrations are left out.", "method": "Plane-wave PAW DFT in VASP 6.6.1, in r²SCAN, HSE06 and PBEsol, all on that one structure, with a cutoff of 450 eV, real-space projectors, Gaussian smearing of 0.05 eV, the Γ point, and the Coulomb kernel cut off across the vacuum. The PAW files are O, Si_GW, H, Al_GW and Cl_GW. Each energy is the difference of two self-consistent total energies, with and without the hole (ΔSCF). The hole is spherical and has no spin, and the rest of the core is frozen. The runs have no spin. The electron leaves the slab. Our own classical correction turns the thin slab, with a hole in every cell, into a thick solid with one hole. It treats the hole as a charge in a layered dielectric (after Komsa and Pasquarello, Phys. Rev. Lett. 110, 095505, 2013), whose permittivity is the slab's own answer to a field in r²SCAN. With a hole the bands' fillings are held, with few or no empty bands, so VASP's warnings of too few bands and of their order are expected. The energy is minimised until a step gains under 3 meV, or for at most 16 steps (twice, if those still gain over 30), in PBEsol from the ground state's orbitals, and then in each other functional from the last one's. That aims at the state which grows out of the ground state, though where the hole pulls an empty level down, electrons can drift into it. Charges are Bader's, from critic2, and count the hole's own. They're only a rough guide to a shift, since a hole makes its atom's basin swell, and the border between two atoms of one element moves easily. So a species' gain of Bader electrons overstates what the hole draws from the slab, most of all where its atom is bonded to the surface. A bond here is a distance within about 0.4 Å of the sum of two covalent radii.", "scale": "The calculation gives only differences, so each functional is made to match one measured line of each element, which no shift depends on: Al 2p3/2 at 72.7 eV from the Fermi level in aluminium (as given by Preobrajenski et al., 2021), with HSE06 made to match r²SCAN on AlCl3 gas instead; Cl 2p3/2 at 207.39 eV in HCl gas (as given by Beach, 1985); Si 2p3/2 at 107.1 eV in SiH4 gas (our estimate from the 107.3 eV that Ozaki et al., 2016 give for Si 2p, which we take for the doublet's centre); O 1s at 539.9 eV in H2O gas (as given by Ozaki et al., 2016). ", "known_errors": "Our lab check was on OH, water and small molecules on oxides, half of them on TiO₂. r²SCAN missed 14 measured shifts between two lines of one element in one sample by 0.30 eV on average, or 11% of their mean size (HSE06 by 0.31 eV and PBEsol by 0.29 eV), and by 1.1 at most, and had the right sign in 14 of the 14 of 0.2 eV or more. It missed 4 distances between lines of unlike elements by 0.34 eV on average, or 0.16% (HSE06 by 0.26 eV and PBEsol by 0.53 eV), and by 0.5 at most. That met our own marks. It had no case like this one, with such a species on this sort of substrate, so these values' errors may be larger. The scale of Al is set in a metallic crystal, and carries over to other materials less well. On such scales r²SCAN's binding energies of gases were off from measurements by -0.1 to +0.1 eV for Sn, -1.2 to -0.3 eV for Ti, -1.1 to -0.3 eV for Cr, +0.3 to +0.4 eV for Fe and +0.2 to +0.9 eV for Co (at most 0.3%), and no other element was tested. A distance between such a line and another element's has that error too, and shifts between like compounds should be surer. On the molecules by which we chose the PAW files, r²SCAN's shifts differed on average from those of all-electron PySCF, whose whole core relaxes, by 0.15 eV for Al (6%; 6 molecules; 0.09 eV in the final-state part alone), 0.09 eV for Cl (3%; 7 molecules; 0.03 eV in the final-state part alone), 0.18 eV for Si (7%; 6 molecules; 0.11 eV in the final-state part alone) and 0.03 eV for O (2%; 8 molecules; 0.05 eV in the final-state part alone). In tests on a few insulators and semiconductors, a line moved by 0.03 eV on average and 0.16 at most with the holes twice as far apart, at the same coverage (21 holes, in PBEsol); by 0.03 eV on average and 0.10 at most with a thicker slab (9 holes, in PBEsol); by 0.01 eV on average and 0.08 at most with a finer k-mesh (15 holes, in PBEsol); by 0.03 eV on average and 0.13 at most with a cutoff of 600 eV and exact projectors (9 holes, in r²SCAN). Between our thin slabs of one compound, the distance of the substrate's own lines from each other varies by up to about 0.4 eV (0.7 in SrTiO₃). No shift of a surface species from a free molecule was checked against measurements, and such a one also has the error of the face's vacuum level. The lines are for this coverage, and include the field of the species in the other cells. In three PBEsol tests outside metals, a quarter of the coverage moved a line by 0.14 to 0.37 eV, or 14 to 27% of the species' change to the vacuum level. A line also depends on its structure: bonds 0.02 Å shorter moved one molecule's Hf 4f by 0.22 eV.", "substrate": {"about": "Its own lines are of a hole on one atom near the clean slab's middle, which is only 4 Å under its outermost atoms, moved by their initial-state shifts to the mean of that element's atoms there.", "binding_energy_eV": {"Si 2p3/2": {"r²SCAN": 108.64, "HSE06": 108.69, "PBEsol": 108.4}, "O 1s": {"r²SCAN": 537.97, "HSE06": 537.95, "PBEsol": 537.94}}, "electronic_permittivity_in_the_slab's_middle_in_r²SCAN": 2.2, "change_of_the_vacuum_level_from_the_clean_face's_in_r²SCAN_eV": 0.01}, "lines": [{"line": "Al 2p3/2", "atom": "Al1", "which_is": "Al in AlCl, bonded to Cl, and to 2 O and Si of the surface", "atoms_like_it_with_itself": 1, "bond_lengths_ang": {"Cl": [2.12], "surface O": [1.73, 1.99], "surface Si": [2.49]}, "height_over_the_clean_face's_outermost_heavy_atom_ang": 0.4, "binding_energy_eV": {"r²SCAN": 80.15, "HSE06": 80.17, "PBEsol": 79.98}, "shifts": [{"from": "free AlCl's Al bonded to Cl", "eV": {"r²SCAN": -1.76, "HSE06": -1.8, "PBEsol": -1.97}, "initial-state_part_in_r²SCAN_eV": -0.17, "final-state_part_in_r²SCAN_eV": -1.59}], "in_r²SCAN": {"bader_charge_without_and_with_the_hole_e": [2.3, 1.84], "species'_gain_of_bader_electrons_with_the_hole": 1.25, "correction_for_the_hole's_images_already_included_eV": 2.09}}, {"line": "Cl 2p3/2", "atom": "Cl2", "which_is": "Cl in AlCl, bonded to Al", "atoms_like_it_with_itself": 1, "bond_lengths_ang": {"Al": [2.12]}, "height_over_the_clean_face's_outermost_heavy_atom_ang": 1.8, "binding_energy_eV": {"r²SCAN": 204.67, "HSE06": 204.67, "PBEsol": 204.67}, "shifts": [{"from": "free AlCl's Cl bonded to Al", "eV": {"r²SCAN": -0.78, "HSE06": -0.69, "PBEsol": -0.81}, "initial-state_part_in_r²SCAN_eV": -0.22, "final-state_part_in_r²SCAN_eV": -0.56}], "in_r²SCAN": {"bader_charge_without_and_with_the_hole_e": [-0.81, 0.02], "species'_gain_of_bader_electrons_with_the_hole": 0.24, "correction_for_the_hole's_images_already_included_eV": 2.2}}, {"line": "Si 2p3/2", "atom": "Si3", "which_is": "surface Si bonded to 3 O, and to Al of the species", "atoms_like_it_with_itself": 1, "bond_lengths_ang": {"O": [1.64, 1.64, 1.66], "species Al": [2.49]}, "height_over_the_clean_face's_outermost_heavy_atom_ang": -1.7, "binding_energy_eV": {"r²SCAN": 107.45, "HSE06": 107.54, "PBEsol": 107.35}, "shifts": [{"from": "the substrate's own line", "eV": {"r²SCAN": -1.19, "HSE06": -1.15, "PBEsol": -1.05}, "initial-state_part_in_r²SCAN_eV": -0.69, "final-state_part_in_r²SCAN_eV": -0.5}], "in_r²SCAN": {"bader_charge_without_and_with_the_hole_e": [1.83, 2.11], "correction_for_the_hole's_images_already_included_eV": 1.95}}, {"line": "O 1s", "atom": "O4", "which_is": "surface O bonded to H, and to Al of the species", "atoms_like_it_with_itself": 1, "bond_lengths_ang": {"H": [0.96], "species Al": [1.73]}, "hydrogen_bonds": ["accepted from O, 1.61 Å from the H"], "height_over_the_clean_face's_outermost_heavy_atom_ang": 1.1, "binding_energy_eV": {"r²SCAN": 537.92, "HSE06": 537.88, "PBEsol": 537.92}, "shifts": [{"from": "the substrate's own line", "eV": {"r²SCAN": -0.06, "HSE06": -0.07, "PBEsol": -0.02}, "initial-state_part_in_r²SCAN_eV": -0.46, "final-state_part_in_r²SCAN_eV": 0.4}], "in_r²SCAN": {"bader_charge_without_and_with_the_hole_e": [-1.46, -0.85], "correction_for_the_hole's_images_already_included_eV": 2.16}}, {"line": "O 1s", "atom": "O5", "which_is": "surface O bonded to H and Si, and to Al of the species", "atoms_like_it_with_itself": 1, "bond_lengths_ang": {"H": [0.98], "Si": [1.7], "species Al": [1.99]}, "height_over_the_clean_face's_outermost_heavy_atom_ang": -0.1, "binding_energy_eV": {"r²SCAN": 540.06, "HSE06": 540.06, "PBEsol": 539.92}, "shifts": [{"from": "the substrate's own line", "eV": {"r²SCAN": 2.09, "HSE06": 2.11, "PBEsol": 1.98}, "initial-state_part_in_r²SCAN_eV": 1.88, "final-state_part_in_r²SCAN_eV": 0.21}], "in_r²SCAN": {"bader_charge_without_and_with_the_hole_e": [-1.52, null], "correction_for_the_hole's_images_already_included_eV": 2.02}}], "agreement_of_the_functionals": {"shifts_whose_sign_they_agree_on": 4, "shifts_whose_sign_they_disagree_on": 0, "other_shifts_within_0.1_eV_of_zero_in_one_or_more": 1, "their_mean_span": "0.13 eV, or 11% of the shifts' mean size"}, "clean_face's_top_atoms'_binding_energies_in_r²SCAN_eV": ["O bonded to H and Si, 0.3 Å deep: 538.52", "Si bonded to 4 O, 1.4 Å deep: 108.74", "O bonded to 2 Si, 1.3 Å deep: 538.13", "Si bonded to 4 O, 1.8 Å deep: 108.64", "O bonded to 2 Si, 1.9 Å deep: 538.04", "Si bonded to 4 O, 2.3 Å deep: 108.73", "O bonded to 2 Si, 2.9 Å deep: 537.98", "Si bonded to 4 O, 2.9 Å deep: 108.63"], "structure": {"about": "In Å, with z along the outward normal. The atoms with lines are numbered, and the rest of the species and the slab's nearest atoms follow.", "cell_ang": [[12.857, 0.0, 0.0], [-2.052, 12.692, 0.0], [0.0, 0.0, 21.0]], "atoms": ["Al1 0.00 0.00 0.00", "Cl2 0.20 -1.56 1.42", "Si3 -1.24 -0.64 -2.06", "O4 -0.28 1.57 0.67", "O5 1.91 0.09 -0.53", "H -0.03 1.75 1.58", "H 2.34 -0.77 -0.36", "H -1.12 2.78 0.03", "O -2.83 -1.01 -2.22", "O -0.49 -2.04 -2.46", "O -0.90 0.46 -3.26", "Si 2.43 0.94 -1.91", "O 1.12 1.82 -2.18", "O -1.70 3.47 -0.39", "O 2.70 -0.19 -3.01", "O 3.71 1.88 -1.70", "Si -0.08 1.84 -3.30", "Si -4.28 -0.45 -2.63", "Si -0.60 -3.62 -2.69", "O 2.66 -3.07 -0.75", "O -4.22 1.14 -2.34"]}, "run_times": ["the ground state of a slab in VASP, in PBEsol and then r²SCAN and then HSE06, with its answer to a field (114 atoms): 1,040 s on 16 vCPUs (AMD EPYC).", "a core hole of a slab in VASP, in PBEsol and then r²SCAN and then HSE06, 5 runs (114 atoms): 492 to 675 s each on 16 vCPUs (AMD EPYC, Intel Xeon)."]}